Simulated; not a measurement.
{"formula": "Cs3Ca2CdCl9", "space_group": "P-3m1", "property": "refractive index and optical absorption", "method": {"name": "r²SCAN+rVV10 by independent particles, moved to HSE06's gap, without excitons, local fields, phonons or spin–orbit coupling", "program": "dft", "known_error": "In our tests on 54 crystals with direct gaps over 1.2 eV, it missed the refractive index measured below the gap by 3% on average, while Abbe numbers were about a quarter too high, and absorption near the edge was often only half the measured."}, "notes": ["The onsets rest on HSE06's gap, which is too narrow in such halides, and leave out excitons, which lower a real edge and so take back part of that error. In our tests on five, that gap lay from 1.5 eV under the measured edge of absorption to 0.3 above it.", "Coordinates of k are in the reciprocal axes of the conventional cell.", "The remaining notes are on the crystal's structure and ground state.", "The gap of a halide in r²SCAN+rVV10 is typically 25 to 35% too narrow, by our tests."], "values": {"refractive_index_at_long_wavelengths": 1.69, "electronic_permittivity": 2.87, "refractive_index_at_589_nm": 1.72, "birefringence_at_long_wavelengths": 0.0, "birefringence_at_589_nm": 0.0, "abbe_number": 46, "onset_of_direct_absorption_at_1_per_μm_eV": 6.18, "onset_above_band_gap_eV": 0.25, "onset_of_direct_absorption_at_10_per_μm_eV": 6.46, "direct_absorption_at_589_nm_per_μm": 0, "efficiency_of_an_ideal_solar_cell_0.5_μm_thick_by_direct_absorption_percent": 0.0}, "structure": {"cell": {"a": 7.516, "c": 9.21}, "sites": [["Cs", "1a", 0, 0, 0], ["Cs", "2d", "1/3", "2/3", 0.3354], ["Ca", "2d", "1/3", "2/3", 0.83], ["Cd", "1b", 0, 0, 0.5], ["Cl", "3e", 0.5, 0, 0], ["Cl", "6i", 0.1639, 0.8361, 0.6632]], "relaxed_in": "r²SCAN+rVV10", "starting_structure": "a calculated one from the Alexandria database"}, "ground_state": {"method": "r²SCAN+rVV10", "program": "dft", "energy_above_hull_meV_per_atom": 0, "magnetic_order": "none"}, "notes_on_the_results": {"notes": ["Every transition is moved up by 0.79 eV, which makes the least direct gap 6.07 eV, as in HSE06. The band gap in HSE06 is 5.93 eV, and without phonons nothing is absorbed between the two.", "The transition across r²SCAN+rVV10's least direct gap, at a point near k = (0, 0, 0.08), is forbidden or nearly so: its Kane energy 2|p|²/m is under 0.01 eV. The first transition at that point whose mean Kane energy is 1 eV or more lies 0.16 eV higher.", "Up to 13 eV, the mean ε₂, smoothed by 0.1 eV, has peaks of 1.1 at 6.7 eV, 5.7 at 8.2 eV, 4.0 at 9.4 eV and 3.6 at 10.3 eV."]}, "run_times": {"this_property": ["HSE06 single point with band energies (15 atoms, 18 k-points, bands at 3 k-points): 14 s on 16 vCPUs (AMD EPYC).", "r²SCAN+rVV10 single point with independent-particle optics (15 atoms, 36 k-points, 154 bands, k·p interpolation between the k-points): 43 s on 4 vCPUs (AMD EPYC).", "r²SCAN+rVV10 single point with independent-particle optics (15 atoms, 36 k-points, 1 k-point for the optics, 54 empty bands): 18 s on 4 vCPUs (AMD EPYC).", "Together these used 7.8 vCPU-minutes."]}}